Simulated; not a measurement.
{"formula": "Ta2Mn3Co", "space_group": "R-3m", "property": "magnetocrystalline anisotropy and orbital moments", "method": {"name": "r²SCAN with spin–orbit coupling, in the projected form, by second variation, summed by tetrahedra, without the spins' canting", "program": "dft", "known_error": "On 20 ferromagnetic metals in our tests, given their measured structures and orders, it had the measured easy direction for 16 and the anisotropy constant within a factor of two for 10, but another order can reverse its sign. r²SCAN has no unique form for spins that can tilt. On 60 random magnets with small cells, in the DFT code but with smearing, older PAW data and coarser k-meshes, the spin–orbit part in its multicollinear form, which we trust less, differed from the projected form's by a median of 21%, and had the other sign for 6."}, "notes": ["The anisotropy field is 2K/M, the magnetic hardness is √(K/μ₀M²), and the bound on the energy product is for a coercivity as large as that field.", "With so heavy an element, second variation can be a third off a self-consistent result.", "The anisotropy is for 0 K, and includes the dipolar energy. We haven't tested the orbital moments against measurements.", "The remaining notes are on the crystal's structure and ground state.", "r²SCAN puts the magnetic metals Cr, Fe and Co too low in energy beside many of their compounds, so one that has been made can seem unstable, most of all where that element is among its competing phases.", "r²SCAN can give a metal moments that are too large, or that the real one lacks, and can choose the wrong order."], "structure": {"cell": {"a": 4.947, "c": 11.661}, "sites": [["Ta", "6c", 0, 0, 0.374], ["Mn", "9d", 0.5, 0, 0.5], ["Co", "3a", 0, 0, 0]], "relaxed_in": "r²SCAN", "starting_structure": "a calculated one from the Alexandria database"}, "values": {"anisotropy_constant_MJ_per_m3": 9.55, "anisotropy_energy_meV_per_magnetic_atom": 1.2, "easy_axis": "c", "direction_is_clear_of_the_k_point_error": true, "anisotropy_field_T": 23, "magnetic_hardness_parameter": 3.27, "bound_on_the_energy_product_kJ_per_m3": 223, "spin_magnetisation_T": 1.06, "orbital_moments_μB": {"spins along c": {"Ta": -0.024, "Mn": -0.004, "Co": 0.117}, "spins along a": {"Ta": -0.029, "Mn": 0.004, "Co": 0.061}}}, "ground_state": {"method": "r²SCAN", "program": "dft", "energy_above_hull_meV_per_atom": 64, "magnetic_order": "ferromagnetic"}, "notes_on_the_results": {"notes": ["Spin–orbit coupling is added to the collinear state by second variation. In r²SCAN the spin moments within atomic spheres are Ta −0.50, Mn 2.51, Co 1.42 μB. The magnetic atoms are taken to be those of Mn and Co.", "The easy axis is c. Spins at right angles to it, along a, cost 1.23 meV per magnetic atom more, so K = 9.55 MJ/m³, to within about 0.15 from the k-points and how they are summed.", "In meV per magnetic atom, the energy along a less that along c is made of +1.29 from spin–orbit coupling in second variation with smearing, −0.04 from removing the smearing and −0.02 from the dipolar fields between the atoms (without a sample's shape). Half the change in each element's spin–orbit energy is Ta +1.15, Mn +0.11, Co +0.07. That splits what two elements cause together equally between them, and would add up to the first part if second order were exact.", "Orbital moments are means over a site's atoms, projected on orthogonalised (Löwdin) atomic orbitals, in second variation, and positive where parallel to the atom's spin.", "The dipolar part is summed over the spin density of the run without spin–orbit coupling. It leaves out each atom's field on itself, taking an atom to be all the points that lie nearest to it.", "In its projected form, r²SCAN sees the spin density only along the direction that is being tested, so a tilt of the spins away from that direction has no exchange field. Symmetry lets the spins cant when they lie along some of these directions. The projected form leaves out the energy of that canting, which can exceed the whole anisotropy, and reverse its sign.", "The finest k-mesh has 4,096 points. The directions' energies are summed on it by tetrahedra, which have no smearing but converge more slowly with the k-mesh. The density, the spin and orbital moments and the elements' shares have a Gaussian smearing of 0.1 eV. The PAW data and the cutoff, of 561 eV, are the defaults of the DFT code."]}, "run_times": {"this_property": ["r²SCAN single point (6 atoms, 8×8×8 k-mesh, spin-polarised): 21 s on 4 vCPUs (Intel Xeon).", "NumPy and SciPy, dipolar sum over the spin density: 3 s on 4 vCPUs (Intel Xeon).", "r²SCAN single point with force-theorem magnetic anisotropy, continued from the converged state (6 atoms, 8×8×8 k-mesh, 16×16×16 k-mesh for the non-self-consistent bands, spin-polarised): 3.0 min on 4 vCPUs (Intel Xeon).", "Together these used 13 vCPU-minutes."]}}